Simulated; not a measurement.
{"formula": "ThRu3B2", "space_group": "P6/mmm", "property": "phonon-limited electrical resistivity", "method": {"name": "An attempt at harmonic phonons and their coupling to the electrons by linear response in PBEsol, with spin–orbit coupling", "program": "dft", "known_error": "In our tests on 16 heavy metals it gave 0.6 to 1.3 times the measured resistivities, and typically 0.85 times."}, "notes": ["The second relaxation has no spin–orbit coupling.", "It's in PBEsol since we don't run r²SCAN's linear response with spin–orbit coupling."], "structure": {"cell": {"a": 5.515, "c": 3.075}, "sites": [["Th", "1a", 0, 0, 0], ["Ru", "3g", 0.5, 0, 0.5], ["B", "2c", "1/3", "2/3", 0]], "relaxed_in": "r²SCAN", "starting_structure": "a measured one from the Crystallography Open Database"}, "values": {"resistivity_300K_microohm_cm": null}, "ground_state": {"method": "r²SCAN", "program": "dft", "energy_above_hull_meV_per_atom": 18, "magnetic_order": "none"}, "notes_on_the_results": {"notes": ["No value is given. In PBEsol it has an imaginary harmonic phonon, of 2.8i meV at q = (0.33, 0.33, 0.5) in the reciprocal axes of the cell that is given. The crystal may distort, or be held by its atoms' own motion, or the functional may be wrong. A mode this small can also come from too few k-points. Over the two modes of that frequency, Th has 92% of the atoms' mean square displacement. That displacement is 93% in the plane of a and b. Of the mean square motion between Th and its nearest neighbours (Ru, B and Th), 26% is along the bonds and the rest across them. For the linear response, the crystal was first relaxed again in PBEsol, where its volume is 1.9% smaller."]}, "run_times": {"this_property": ["PBEsol single point, 2 runs (6 atoms): 3 s (128 k-points) and 9 s (1,296 k-points) on 4 vCPUs.", "PBEsol relaxation (6 atoms, 588 k-points, 6 steps): 16 s on 4 vCPUs (Intel Xeon).", "PBEsol+SOC DFPT electron–phonon coupling with its ground state, Boltzmann resistivity and Eliashberg equations, stopped early after an imaginary phonon (6 atoms, 972 k-points, 36-point q-mesh): 6.5 min on 60 vCPUs (Intel Xeon).", "Together these used 6.5 vCPU-hours."]}}